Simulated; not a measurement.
{"formula": "Y2PtSi", "space_group": "P2_1/m", "property": "electric field gradients and quadrupole couplings", "method": {"name": "r²SCAN", "program": "dft", "known_error": "These runs use's own PAW data, which differ from the ground state's."}, "notes": ["The gradients are for atoms at rest. Vzz is the tensor's principal value of largest size. A site's number counts its element's sites in the structure's order.", "Spin–orbit coupling is left out, which can move the gradients at and beside Pt. In our tests it moved some heavy elements' by next to nothing, and Bi's in Bi₂Se₃ by over half.", "We haven't compared a gradient at Pt with measurement, so the known error doesn't cover it."], "caution": "Some of these results are doubtful; see the notes after them.", "values": {"sites": {"Y1": {"Vzz_1e21_V_per_m2": -1.47, "asymmetry": 0.92}, "Y2": {"Vzz_1e21_V_per_m2": -1.48, "asymmetry": 0.06}, "Pt": {"Vzz_1e21_V_per_m2": 47.1, "asymmetry": 0.05, "Vzz_axis": "along c"}, "Si": {"Vzz_1e21_V_per_m2": 1.0, "asymmetry": 0.94}}}, "structure": {"cell": {"a": 5.769, "b": 4.224, "c": 7.894, "beta": 110.59}, "sites": [["Y", "2e", 0.2172, 0.25, 0.4406], ["Y", "2e", 0.2216, 0.25, 0.9163], ["Pt", "2e", 0.6394, 0.25, 0.2855], ["Si", "2e", 0.662, 0.25, 0.7907]], "relaxed_in": "r²SCAN", "starting_structure": "a calculated one from the Alexandria database"}, "ground_state": {"method": "r²SCAN", "program": "dft", "energy_above_hull_meV_per_atom": 0, "magnetic_order": "none"}, "notes_on_the_results": {"notes": ["By Löwdin's projections in the DFT code, Pt's d orbitals hold 8.98 electrons, and dxy + dx²−y² − (dxz + dyz)/2 − dz² is −0.06, with z along the axis of Vzz. These counts move charge from anions to cations, so they compare only between sites with like neighbours, and to about 0.03 electron. A positive imbalance makes Vzz more positive, but uneven p orbitals, which aren't counted, often outweigh it.", "The gradient at Pt is what is left of large parts that cancel.", "At Y1, Y2 and Si, a coarser mesh of k-points may change the gradient by up to a quarter, or by 0.04 × 10²¹ V/m² where it is small.", "Where the asymmetry is near 1, Vzz's sign and axis say little."]}, "run_times": {"this_property": ["r²SCAN single point with electric field gradients (8 atoms, 2,288 k-points): 65 s on 16 vCPUs (Intel Xeon).", "r²SCAN single point with electric field gradients on a coarser k-mesh as a check (8 atoms, 1,056 k-points): 2.2 min on 4 vCPUs (Intel Xeon).", "r²SCAN single point (8 atoms, 490 k-points): 9 s on 16 vCPUs (AMD EPYC).", "Together these used 28 vCPU-minutes."]}}